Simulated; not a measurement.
{"formula": "Al3AsTe3", "space_group": "Cm", "property": "dielectric response", "method": {"name": "r²SCAN perturbation theory for the field, and r²SCAN+rVV10 finite displacements for the vibrations, at 0 K", "program": "dft", "known_error": "In our tests against measurements, in r²SCAN, electronic permittivities of main-group and closed-shell compounds were typically 4% too high (65 crystals), and static ones under 20 were 4% off (85, mostly measured at room temperature)."}, "notes": ["In our tests on crystals that have gaps under 1.5 eV and no Pb or Bi, the electronic permittivity was up to 40% off.", "The indices and the reflectance, at normal incidence, hold well below the gap and above the vibrations, and the polarisability is by Clausius and Mossotti's relation. A single permittivity is a mean over directions, and the single index and the reflectance follow from the mean electronic permittivity. The principal indices are listed lowest first, and the birefringence is their spread.", "Tensors have x along a and y in the plane of a and b, and a Born tensor is that of the atom at its site's listed position, with a row for each direction of the field. An element's sites are numbered in the structure's order.", "The listed frequencies are harmonic, at Γ and transverse, with each degenerate set given once. Stability away from Γ wasn't calculated.", "The static permittivity is for a cell that keeps its shape, so it leaves out any part from a piezoelectric strain.", "The values leave out spin–orbit coupling.", "The remaining notes are on the crystal's structure and ground state.", "Without spin–orbit coupling, a narrow gap in r²SCAN+rVV10 of a compound of Sb, Te, Hg or Tl can be too wide as well as too narrow."], "caution": "Some of these results are doubtful; see the notes after them.", "structure": {"cell": {"a": 13.712, "b": 4.106, "c": 7.215, "beta": 99.01}, "sites": [["Al", "2a", 0, 0, 0], ["Al", "2a", 0.2459, 0, 0.7811], ["Al", "2a", 0.4973, 0, 0.5325], ["As", "2a", 0.4299, 0, 0.8302], ["Te", "2a", 0.1869, 0, 0.0964], ["Te", "2a", 0.6904, 0, 0.554], ["Te", "2a", 0.9228, 0, 0.3243]], "relaxed_in": "r²SCAN+rVV10", "starting_structure": "a guess, made by putting other elements into a known structure and scaling its cell"}, "values": {"static_permittivity": 10.0, "electronic_permittivity": 7.77, "ionic_permittivity": 2.25, "refractive_index": 2.79, "principal_refractive_indices": [2.759, 2.789, 2.812], "birefringence": 0.053, "reflectance_below_the_gap": 0.223, "electronic_polarisability_Å3_per_formula_unit": 33.2, "static_permittivity_tensor": [[9.74, 0, -0.09], [0, 10.6, 0], [-0.09, 0, 9.71]], "electronic_permittivity_tensor": [[7.9, 0, -0.03], [0, 7.61, 0], [-0.03, 0, 7.78]], "born_charges_e": [{"site": "Al1", "mean": 2.33, "tensor": [[2.23, 0, 0.37], [0, 2.39, 0], [-0.31, 0, 2.38]]}, {"site": "Al2", "mean": 2.35, "tensor": [[2.61, 0, -0.2], [0, 2.37, 0], [-0.15, 0, 2.08]]}, {"site": "Al3", "mean": 2.26, "tensor": [[2.12, 0, -0.4], [0, 2.33, 0], [0.32, 0, 2.33]]}, {"site": "As", "mean": -2.14, "tensor": [[-2.11, 0, 0.02], [0, -2.29, 0], [0.09, 0, -2.01]]}, {"site": "Te1", "mean": -1.59, "tensor": [[-2.45, 0, 0.22], [0, -0.71, 0], [0.38, 0, -1.63]]}, {"site": "Te2", "mean": -1.57, "tensor": [[-1.77, 0, -0.41], [0, -2.08, 0], [-0.64, 0, -0.87]]}, {"site": "Te3", "mean": -1.64, "tensor": [[-0.63, 0, 0.41], [0, -2.01, 0], [0.3, 0, -2.28]]}], "infrared_active_frequencies_cm-1": [39, 55, 65, 83, 87, 100, 126, 160, 172, 259, 271, 271, 309, 315, 328, 336, 366, 382], "permittivity_that_each_adds": [0.23, 0.02, 0.01, 0.01, 0.01, 0.01, 0.02, 0.02, 0.05, 0.24, 0.37, 0.11, 0.39, 0.34, 0.01, 0.09, 0.21, 0.11], "other_optical_frequencies_cm-1": [], "highest_polar_longitudinal_frequency_cm-1": 392}, "ground_state": {"method": "r²SCAN+rVV10", "program": "dft", "energy_above_hull_meV_per_atom": 23, "magnetic_order": "none"}, "notes_on_the_results": {"notes": ["The least direct gap is only 0.95 eV in r²SCAN+rVV10, whose gaps are usually too narrow, so the electronic permittivity and the figures that grow with it may be too large. In our tests r²SCAN's ε∞ was 7% above measurement in GaAs, but 29% in Cu₂O, whose band edge has d states.", "Of the 2.25 that the ions add to the mean permittivity, 0.39 comes from the vibration at 309 cm⁻¹ (kinetic energy 73% Al and 26% As), 0.37 from that at 271 cm⁻¹ (86% Al) and 0.34 from that at 315 cm⁻¹ (80% Al and 16% As). The lowest vibration that adds 0.1 or more is at 39 cm⁻¹ (85% Te), and adds 0.23. The polar vibrations' mean frequency, weighted by what each adds and taken over inverse squares, is 110 cm⁻¹.", "The lowest optical vibration's kinetic energy is 85% Te, and the highest one's 91% Al.", "The remaining notes are on the crystal's structure and ground state.", "Another structure of this formula, one built by analogy in space group Pmn2_1, lies 7 meV per atom below the crystal."]}, "run_times": {"this_property": ["r²SCAN+rVV10 finite-difference Γ-point phonons with their ground state (7 atoms, 128 k-points): 1.9 min on 16 vCPUs (Intel Xeon).", "r²SCAN DFPT permittivity and Born charges with their ground state (7 atoms, 128 k-points, 784-point k-mesh for the density and further k-points of its own for the field's response): 88 s on 16 vCPUs (AMD EPYC).", "Together these used 54 vCPU-minutes."]}}